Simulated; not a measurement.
{"formula": "La5In2Ge", "space_group": "Pbam", "property": "Bader charges", "method": {"name": "r²SCAN, with Bader's analysis of the density", "program": "our DFT code", "known_error": "In our tests on over 100 crystals, our DFT code's and VASP's mean charges of an element differed by 0.01 e in the median, and by about 0.3 e at most, in perchlorates, where our DFT code's match a calculation with all the electrons."}, "notes": ["Sites are numbered by element in the order of the structure's list, and are given only where an element's atoms differ by 0.05 e or more.", "A Bader charge is not an oxidation state: in a salt it's usually smaller, and in an alloy it also counts how the atoms share the space.", "Our own script averages the atoms' charges, and gives any maximum of the density on a bond between two like atoms of a non-metal or metalloid to those atoms.", "Electrons between the atoms, as in an electride, count as an atom's unless the density has a maximum there."], "structure": {"cell": {"a": 7.004, "b": 13.509, "c": 5.381}, "sites": [["La", "2a", 0, 0, 0], ["La", "4g", 0.1441, 0.2834, 0], ["La", "4h", 0.1469, 0.586, 0.5], ["In", "4h", 0.1027, 0.8445, 0.5], ["Ge", "2c", 0, 0.5, 0]], "relaxed_in": "r²SCAN", "starting_structure": "a calculated one from the Alexandria database"}, "values": {"mean_charges_e": {"La": 1.04, "In": -1.65, "Ge": -1.92}, "charges_of_unlike_sites_e": {"La1": 1.13, "La2": 0.98, "La3": 1.06}, "mean_basin_volumes_Å3": {"La": 27.8, "In": 40.4, "Ge": 34.9}}, "ground_state": {"method": "r²SCAN", "program": "our DFT code", "energy_above_hull_meV_per_atom": 44, "magnetic_order": "none"}, "run_times": {"this_property": ["Our DFT code, r²SCAN single point with Bader charges (16 atoms, 180 k-points): 27 s on 16 vCPUs (AMD EPYC)."]}}